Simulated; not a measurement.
{"series": "Capture at the levels of As_Si in β-Si₃N₄", "what_changes": "the charge", "about": "These values are gathered from the members' own records, and the series may have further members that aren't given here. A pair of members is compared in the methods that have both. The methods disagree on it if two put it in opposite orders, each by more than any stated margin, and it's otherwise too close to tell if one is within that margin. Signs are counted likewise. A percentage is null where the mean size is within the margin. Agreement between methods doesn't show that they're right.", "quantities": [{"quantity": "the level above the valence band, in eV", "methods_and_checks": ["DFT, in supercells of 120 to 224 sites, with the screened hybrid HSE06, r²SCAN with 1/ε∞ of exact exchange (DD-r²SCAN), the middle-range hybrid HISS and plain r²SCAN. Each has its own band edges and its own curves, along the line between the two charges' minima. A small v is a vacancy. HSE06's levels passed their lab check, missing 55 measured ones, mostly in Si, Ge and GaN, by 0.13 eV on average (10% of the gap), while HISS's and r²SCAN's failed it. HSE06's differences within a host missed by 0.14 eV, nearly their own mean size, its only three in oxides were about 0.4 eV too shallow, and no gate oxide or silicon nitride was checked."], "members": [{"member": "(+1/0)", "note": "0 is never the stable charge.", "HSE06": 3.66, "DD-r²SCAN": 4.23, "HISS": 4.34, "r²SCAN": 2.9}, {"member": "(-1/-2)", "note": "-2 is never the stable charge. Its own record has further notes. In As_Si(-1), As has left its site. In As_Si(-2), As has left its site.", "HSE06": 5.01, "DD-r²SCAN": 5.54, "HISS": 5.6, "r²SCAN": 4.29}, {"member": "(-2/-3)", "note": "-2 is never the stable charge. Its own record has further notes. In As_Si(-2), As has left its site. In As_Si(-3), As has left its site.", "HSE06": 4.8, "DD-r²SCAN": 5.42, "HISS": 5.39, "r²SCAN": 4.18}, {"member": "(-4/-5)", "note": "-4 is never the stable charge. Its own record has further notes. In As_Si(-4), As has left its site. In As_Si(-5), As has left its site.", "HSE06": 5.37, "DD-r²SCAN": 6.06, "HISS": 6.02, "r²SCAN": 4.8}], "agreement": {"margin": 0.03, "all methods": {"on_each_member's_sign": {"disagree": 0}, "on_each_pair's_order": {"agree": 6, "disagree": 0}}, "DD-r²SCAN against HSE06": {"on_each_member's_sign": {"disagree": 0}, "on_each_pair's_order": {"agree": 6, "disagree": 0}, "mean_difference": 0.603, "mean_absolute_difference_as_percent_of_the_mean_size": 12.8, "mean_absolute_difference_in_changes_between_members_as_percent_of_their_mean_size": 9.9}, "HISS against HSE06": {"on_each_member's_sign": {"disagree": 0}, "on_each_pair's_order": {"agree": 6, "disagree": 0}, "mean_difference": 0.627, "mean_absolute_difference_as_percent_of_the_mean_size": 13.3, "mean_absolute_difference_in_changes_between_members_as_percent_of_their_mean_size": 6.2}, "r²SCAN against HSE06": {"on_each_member's_sign": {"disagree": 0}, "on_each_pair's_order": {"agree": 6, "disagree": 0}, "mean_difference": -0.668, "mean_absolute_difference_as_percent_of_the_mean_size": 14.2, "mean_absolute_difference_in_changes_between_members_as_percent_of_their_mean_size": 12.5}}}, {"quantity": "the mean of the two charges' relaxation energies, in eV", "methods_and_checks": ["DFT, in supercells of 120 to 224 sites, with the screened hybrid HSE06, r²SCAN with 1/ε∞ of exact exchange (DD-r²SCAN), the middle-range hybrid HISS and plain r²SCAN. Each has its own band edges and its own curves, along the line between the two charges' minima. A small v is a vacancy. These missed their lab check: 20 in HSE06, mostly in GaN, were too large by 0.17 eV on average (53% of their mean), as an offset and not a factor, though changes within a host were good to 28%."], "members": [{"member": "(+1/0)", "note": "0 is never the stable charge.", "HSE06": 1.49, "DD-r²SCAN": 1.64, "HISS": 1.67, "r²SCAN": 1.44}, {"member": "(-1/-2)", "note": "-2 is never the stable charge. Its own record has further notes. In As_Si(-1), As has left its site. In As_Si(-2), As has left its site.", "HSE06": 1.56, "DD-r²SCAN": 1.71, "HISS": 1.77, "r²SCAN": 1.5}, {"member": "(-2/-3)", "note": "-2 is never the stable charge. Its own record has further notes. In As_Si(-2), As has left its site. In As_Si(-3), As has left its site.", "HSE06": 1.16, "DD-r²SCAN": 1.2, "HISS": 1.21, "r²SCAN": 1.13}, {"member": "(-4/-5)", "note": "-4 is never the stable charge. Its own record has further notes. In As_Si(-4), As has left its site. In As_Si(-5), As has left its site.", "HSE06": 1.1, "DD-r²SCAN": 1.15, "HISS": 1.18, "r²SCAN": 1.05}], "agreement": {"margin": 0.03, "all methods": {"on_each_member's_sign": {"disagree": 0}, "on_each_pair's_order": {"disagree": 0}}, "DD-r²SCAN against HSE06": {"on_each_member's_sign": {"disagree": 0}, "on_each_pair's_order": {"agree": 6, "disagree": 0}, "mean_difference": 0.0975, "mean_absolute_difference_as_percent_of_the_mean_size": 7.3, "mean_absolute_difference_in_changes_between_members_as_percent_of_their_mean_size": 25.1}, "HISS against HSE06": {"on_each_member's_sign": {"disagree": 0}, "on_each_pair's_order": {"disagree": 0}, "mean_absolute_difference_as_percent_of_the_mean_size": 9.8, "mean_absolute_difference_in_changes_between_members_as_percent_of_their_mean_size": 33.9}, "r²SCAN against HSE06": {"on_each_member's_sign": {"disagree": 0}, "on_each_pair's_order": {"agree": 6, "disagree": 0}, "mean_difference": -0.0475, "mean_absolute_difference_as_percent_of_the_mean_size": 3.6, "mean_absolute_difference_in_changes_between_members_as_percent_of_their_mean_size": 5.3}}}, {"quantity": "the classical barrier to capturing an electron, in eV, where the level is in the gap and the curves give one under 2.5", "methods_and_checks": ["DFT, in supercells of 120 to 224 sites, with the screened hybrid HSE06, r²SCAN with 1/ε∞ of exact exchange (DD-r²SCAN), the middle-range hybrid HISS and plain r²SCAN. Each has its own band edges and its own curves, along the line between the two charges' minima. A small v is a vacancy. These missed their lab check: half of 16 in HSE06 were 0.12 to 2.3 eV where the measured activation energy is under 0.09, so a high one doesn't show that the real capture is slow."], "members": [{"member": "(+1/0)", "note": "0 is never the stable charge."}, {"member": "(-1/-2)", "note": "-2 is never the stable charge. Its own record has further notes. In As_Si(-1), As has left its site. In As_Si(-2), As has left its site. HSE06's, DD-r²SCAN's, HISS's and r²SCAN's rest on an extended curve.", "DD-r²SCAN": 0.01, "HISS": 0.09}, {"member": "(-2/-3)", "note": "-2 is never the stable charge. Its own record has further notes. In As_Si(-2), As has left its site. In As_Si(-3), As has left its site.", "HSE06": 0.01, "DD-r²SCAN": 0.03, "HISS": 0.0, "r²SCAN": 0.02}, {"member": "(-4/-5)", "note": "-4 is never the stable charge. Its own record has further notes. In As_Si(-4), As has left its site. In As_Si(-5), As has left its site.", "DD-r²SCAN": 0.05}]}, {"quantity": "the classical barrier to capturing a hole, in eV, where the level is in the gap and the curves give one under 2.5", "methods_and_checks": ["DFT, in supercells of 120 to 224 sites, with the screened hybrid HSE06, r²SCAN with 1/ε∞ of exact exchange (DD-r²SCAN), the middle-range hybrid HISS and plain r²SCAN. Each has its own band edges and its own curves, along the line between the two charges' minima. A small v is a vacancy. These missed their lab check: half of 16 in HSE06 were 0.12 to 2.3 eV where the measured activation energy is under 0.09, so a high one doesn't show that the real capture is slow."], "members": [{"member": "(+1/0)", "note": "0 is never the stable charge."}, {"member": "(-1/-2)", "note": "-2 is never the stable charge. Its own record has further notes. In As_Si(-1), As has left its site. In As_Si(-2), As has left its site. HSE06's is over 2.5."}, {"member": "(-2/-3)", "note": "-2 is never the stable charge. Its own record has further notes. In As_Si(-2), As has left its site. In As_Si(-3), As has left its site. HSE06's is over 2.5."}, {"member": "(-4/-5)", "note": "-4 is never the stable charge. Its own record has further notes. In As_Si(-4), As has left its site. In As_Si(-5), As has left its site. HSE06's is over 2.5."}]}]}